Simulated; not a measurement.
{"formula": "Ba7SnBi2O2", "space_group": "I4/mmm", "property": "effective masses", "method": {"name": "r²SCAN+rVV10 without spin–orbit coupling or phonons, as the bare bands' conductivity masses, averaged over each edge's carriers at 300 K", "program": "The DFT code and BoltzTraP2 26.3.1", "known_error": "Our tests don't cover masses that fail their checks, or that are from a gap under 0.1 eV."}, "notes": ["The remaining notes are on the crystal's structure and ground state.", "Without spin–orbit coupling, the gap in r²SCAN+rVV10 of a compound of Pb, Bi or Po can be far wider than the real one, as it is in PbTe and Bi₂Te₃."], "caution": "Some of these results are doubtful; see the notes after them.", "values": {"electron_mass_mₑ": null, "hole_mass_mₑ": null}, "structure": {"cell": {"a": 5.357, "c": 29.175}, "sites": [["Ba", "2a", 0, 0, 0], ["Ba", "4e", 0, 0, 0.1987], ["Ba", "8g", 0, 0.5, 0.0937], ["Sn", "2b", 0, 0, 0.5], ["Bi", "4e", 0, 0, 0.3204], ["O", "4e", 0, 0, 0.0955]], "relaxed_in": "r²SCAN+rVV10", "starting_structure": "a calculated one from the Alexandria database"}, "ground_state": {"method": "r²SCAN+rVV10", "program": "dft", "energy_above_hull_meV_per_atom": 6, "magnetic_order": "none"}, "notes_on_the_results": {"notes": ["Carrier masses, by BoltzTraP2 on the DFT code's bands in r²SCAN+rVV10 without spin–orbit coupling, whose gap is 0.05 eV. They are averaged over the carriers in all of a band edge's valleys at 300 K, with one relaxation time. Below, k is in the reciprocal axes of the conventional cell. The figures in these notes are only a guide, and aren't given as values.", "Electrons, whose edge lies at the zone-boundary point k = (0, 0, 1): 0.061 mₑ in the ab plane and 0.81 along c, with a harmonic mean of 0.088. Their density-of-states mass, with all bands and valleys, is 0.12 mₑ. At the edge's own wavevector, the next band lies 0.34 eV higher. Among the states within 0.1 eV of the edge, that vertical distance falls to about 0.22 eV.", "Holes, whose edge lies at Γ: 0.092 mₑ in the ab plane and 3.30 along c, with a harmonic mean of 0.14. Their density-of-states mass, with all bands and valleys, is 0.44 mₑ. Two bands meet at the edge, to within 5 meV.", "With a gap under 0.1 eV the masses are unsure, since a slight error in the levels could close it, or change a light mass greatly.", "A check of the slopes at some points suggests that the interpolation makes the holes about 11% too heavy."]}, "run_times": {"this_property": ["r²SCAN+rVV10 single point with band energies, 6 runs (12 atoms, 128 k-points): from 8 s (bands at 21 k-points) to 26 s (bands at 320 k-points) on 16 vCPUs, summing to 1.7 min.", "r²SCAN+rVV10 single point with band energies (12 atoms, 128 k-points, bands at 1 k-point): 17 s on 4 vCPUs (Intel Xeon).", "BoltzTraP2, band interpolation and Boltzmann transport (12 atoms, 6 bands, 214 irreducible k-points): 6 s on 4 vCPUs (AMD EPYC).", "Together these used 29 vCPU-minutes."]}}